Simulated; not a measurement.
{"formula": "NiTeO3", "space_group": "Pnma", "property": "refractive index and optical absorption", "method": {"name": "r²SCAN+U by independent particles, moved to HSE06's gap, without excitons, local fields, phonons or spin–orbit coupling", "program": "dft", "known_error": "We have no test on magnets, and in our tests on 54 other crystals with direct gaps over 1.2 eV, it missed the refractive index measured below the gap by 3% on average."}, "notes": ["In a magnet one shift for all transitions is crude, and those within an ion's own shell, which colour many such crystals, are missing. If p, d or f levels of Te form a band edge, spin–orbit coupling mixes them, which can brighten a weak or forbidden transition, though not one that parity forbids, and can shrink the spread between polarisations.", "The onsets share the error of HSE06's gap. In our tests on 44 magnetic insulators of 3d metals, HSE06 missed the measured gap, mostly an edge of absorption, by 0.7 eV on average, and was usually too wide.", "Coordinates of k are in the reciprocal axes of the conventional cell.", "The remaining notes are on the crystal's structure and ground state.", "In our tests on oxides of divalent Mn or Ni, the gap in r²SCAN with a U was mostly too narrow, by up to 1.8 eV.", "r²SCAN+U can choose the wrong magnetic order, or give one to a crystal that really has none."], "caution": "The crystal's structure or ground state is in some doubt; see the notes after the results.", "structure": {"cell": {"a": 5.977, "b": 7.512, "c": 5.231}, "sites": [["Ni", "4a", 0, 0, 0], ["Te", "4c", 0.0146, 0.25, 0.4847], ["O", "4c", 0.4468, 0.25, 0.6587], ["O", "8d", 0.1805, 0.5634, 0.6413]], "relaxed_in": "r²SCAN+U (U = 2.4 eV on Ni)", "starting_structure": "a calculated one from the Materials Project"}, "values": {"refractive_index_at_long_wavelengths": 2.24, "electronic_permittivity": 5.04, "refractive_index_at_589_nm": 2.32, "refractive_index_at_589_nm_by_polarisation": {"along a": 2.24, "along b": 2.38, "along c": 2.33}, "birefringence_at_long_wavelengths": 0.125, "birefringence_at_589_nm": 0.134, "abbe_number": 23, "onset_of_direct_absorption_at_1_per_μm_eV": 3.93, "onset_above_band_gap_eV": 0.13, "onset_of_direct_absorption_at_10_per_μm_eV": 4.26, "direct_absorption_at_589_nm_per_μm": 0, "efficiency_of_an_ideal_solar_cell_0.5_μm_thick_by_direct_absorption_percent": 0.1}, "ground_state": {"method": "r²SCAN+U", "program": "dft", "energy_above_hull_meV_per_atom": 44, "magnetic_order": "antiferromagnetic"}, "notes_on_the_results": {"notes": ["Every transition is moved up by 0.90 eV, which makes the least direct gap 3.82 eV, as in HSE06. That is also its band gap, to within 0.02 eV.", "The transition across r²SCAN+U's least direct gap, at a point near k = (0, 0.14, 0.09), is weak: its Kane energy 2|p|²/m is 0.03 eV, as a mean over polarisations (0.00 along a, 0.01 along b and 0.07 along c). The first transition at that point whose mean Kane energy is 1 eV or more lies 1.24 eV higher.", "Some polarisation reaches 1 per μm at 3.89 eV, and at 4.03 eV all of them do, a spread of 0.14 eV. By axis, it is first reached at 4.03 eV along a, 3.89 eV along b and 3.90 eV along c.", "Up to 11 eV, the mean ε₂, smoothed by 0.1 eV, has peaks of 1.8 at 4.6 eV and 7.1 at 7.8 eV.", "The remaining notes are on the crystal's structure and ground state.", "Learned potentials relaxed some other structures of this formula and put them higher, and DFT didn't calculate them, so one may still be lower."]}, "run_times": {"this_property": ["HSE06 single point with band energies (20 atoms, 36 k-points, bands at 11 k-points, spin-polarised): 69 s on 16 vCPUs (AMD EPYC).", "r²SCAN+U single point with independent-particle optics (20 atoms, 160 k-points, 80-point k-mesh for the optics, 178 bands, k·p interpolation between the k-points, spin-polarised): 2.1 min on 4 vCPUs (Intel Xeon 6975P-C).", "r²SCAN+U single point with independent-particle optics (20 atoms, 160 k-points, 1 k-point for the optics, 50 empty bands, spin-polarised): 2.9 min on 4 vCPUs (Intel Xeon 6975P-C).", "Together these used 39 vCPU-minutes."]}}